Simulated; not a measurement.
{"formula": "BaNb(PO4)2", "space_group": "C2/m", "property": "Bader charges", "method": {"name": "r²SCAN, with Bader's analysis of the density", "program": "our DFT code", "known_error": "In our tests on over 100 crystals, our DFT code's and VASP's mean charges of an element differed by 0.01 e in the median, and by about 0.3 e at most, in perchlorates, where our DFT code's match a calculation with all the electrons."}, "notes": ["Sites are numbered by element in the order of the structure's list, and are given only where an element's atoms differ by 0.05 e or more.", "A Bader charge is not an oxidation state: in a salt it's usually smaller, and in an alloy it also counts how the atoms share the space.", "Our own script averages the atoms' charges, and gives any maximum of the density on a bond between two like atoms of a non-metal or metalloid to those atoms.", "The remaining notes are on the crystal's structure and ground state.", "r²SCAN can choose the wrong magnetic order, or give one to a crystal that really has none."], "caution": "The crystal's structure or ground state is in some doubt; see the notes after the results.", "values": {"mean_charges_e": {"Ba": 1.72, "Nb": 2.62, "P": 3.89, "O": -1.51}, "charges_of_unlike_sites_e": {"O1": -1.45, "O2": -1.57, "O3": -1.52}, "mean_basin_volumes_Å3": {"Ba": 25.4, "Nb": 10.5, "P": 2.8, "O": 16.3}}, "structure": {"cell": {"a": 8.402, "b": 5.304, "c": 7.913, "beta": 95.05}, "sites": [["Ba", "2a", 0, 0, 0], ["Nb", "2c", 0, 0, 0.5], ["P", "4i", 0.3668, 0, 0.7167], ["O", "4i", 0.2285, 0, 0.5732], ["O", "4i", 0.3106, 0, 0.8927], ["O", "8j", 0.0331, 0.2607, 0.3081]], "relaxed_in": "r²SCAN", "starting_structure": "a calculated one, made by putting other elements into a structure from the Materials Project or the Crystallography Open Database and relaxing it with the learned potential PET-OMat"}, "ground_state": {"method": "r²SCAN", "program": "our DFT code", "energy_above_hull_meV_per_atom": 13, "magnetic_order": "antiferromagnetic"}, "notes_on_the_results": {"notes": ["The basins leave out 2% of the cell, where the density is under 0.001 electrons per bohr³.", "The remaining notes are on the crystal's structure and ground state.", "Without a U, the gap in r²SCAN of a compound with moments on an open d shell can be several times too narrow."]}, "run_times": {"this_property": ["Our DFT code, r²SCAN single point with Bader charges (24 atoms, 120 k-points, spin-polarised): 47 s on 16 vCPUs (AMD EPYC)."]}}